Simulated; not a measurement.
{"formula": "Rb3PaPu2Se6", "space_group": "C2/m", "property": "plasma frequency and Fermi velocity", "method": {"name": "r²SCAN+rVV10", "program": "The DFT code and BoltzTraP2 26.3.1", "known_error": "In our tests on 28 metals, its plasma frequencies missed the measured ones by 13% in the median and were mostly too high, most of all in the magnets Fe and FeSn, at 1.7 and 2.6 times the measured."}, "notes": ["BoltzTraP2 interpolated the bands from 424 irreducible k-points. The sums over the Fermi surface are at 300 K, without spin–orbit coupling. The plasma frequency is Drude's, unscreened. All electrons are taken to have one mean free path λ, which isn't calculated. Correlations that make electrons heavier are left out.", "In reality an actinide's 5f bands are much changed by spin–orbit coupling and by correlation, which are left out, so these figures are only a rough guide wherever those bands reach the Fermi level.", "These are the figures of the magnetic order that is given, and can change much with that order.", "The remaining notes are on the crystal's structure and ground state.", "Few compounds of Pa have been made, so a missing competing phase is likelier than usual.", "A partly filled 5f shell has several states in r²SCAN, and a calculation can end in one that is up to 0.1 eV per atom above the lowest, with another gap and another ranking of the magnetic orders.", "The ground state's moments on protactinium and plutonium are the spins alone, without the orbital moments that spin–orbit coupling brings. The real moments on protactinium and plutonium, and their order, may be quite different, or they may vanish.", "r²SCAN+rVV10 can give a metal moments that are too large, or that the real one lacks, and can choose the wrong order."], "caution": "Some of these results are doubtful; see the notes after them.", "structure": {"cell": {"a": 7.466, "b": 13.005, "c": 8.264, "beta": 107.68}, "sites": [["Rb", "2a", 0, 0, 0], ["Rb", "4g", 0, 0.3307, 0], ["Pa", "2d", 0, 0.5, 0.5], ["Pu", "4h", 0, 0.1664, 0.5], ["Se", "4i", 0.2419, 0, 0.7009], ["Se", "8j", 0.2287, 0.3379, 0.7008]], "relaxed_in": "r²SCAN+rVV10", "starting_structure": "a calculated one from the Alexandria database"}, "values": {"plasma_frequency_eV": 0.41, "rms_fermi_velocity_1e5_m_per_s": 0.45, "resistivity_times_mean_free_path_1e-16_ohm_m2": 149, "lowest_plasma_frequency_eV": 0.12, "highest_plasma_frequency_eV": 0.57, "resistivity_times_mean_free_path_along_best_axis_1e-16_ohm_m2": 84.8, "resistivity_times_mean_free_path_along_worst_axis_1e-16_ohm_m2": null, "spin_polarisation_of_current_percent": 100}, "ground_state": {"method": "r²SCAN+rVV10", "program": "dft", "energy_above_hull_meV_per_atom": 0, "magnetic_order": "ferromagnetic", "kind_of_order_is_decided_in_this_method": false}, "notes_on_the_results": {"notes": ["The plasma frequency is 0.57 eV along a, 0.40 along b and 0.12 normal to the ab plane, with a root mean square of 0.41.", "The resistivity times λ is 84.8 × 10⁻¹⁶ Ω m² along a, 132 along b and 1400 normal to the ab plane, with a harmonic mean of 149. A product of over 999 isn't given as a value, since it is only rough, and the k-mesh's noise can make it far too low.", "The mean plasma frequency is 0.41 eV for the majority spin and 0.00 eV for the minority spin, which add in squares. In these sums the two spins have 1.01 and 0.00 states per eV and atom. With one relaxation time, the current's spin polarisation is 100%, in favour of the majority spin.", "A plasma frequency under 0.2 eV may be mostly the k-mesh's noise.", "The remaining notes are on the crystal's structure and ground state.", "The magnetic order is undecided, since the states that were compared may fill their orbitals differently.", "The ground state's Fermi level lies less than 0.1 eV above a gap of about 0.3 eV, with 1 electron between them for every 12 atoms. r²SCAN puts the filled 5f levels of protactinium and plutonium too high and the empty ones too low, which can close a gap, and then makes its magnetic order unreliable."]}, "run_times": {"this_property": ["r²SCAN+rVV10 single point with band energies, 8 runs (12 atoms, 240 k-points, spin-polarised): from 11 min to 16 min (both of those: bands at 159 k-points) on 16 vCPUs (AMD EPYC), summing to 1.7 h.", "BoltzTraP2, band interpolation and Boltzmann transport, 3 runs (12 atoms): from 3 s (8 bands, 64 irreducible k-points) to 5 s (9 bands, 424 irreducible k-points) on 4 vCPUs (AMD EPYC), summing to 11 s.", "Together these used 28 vCPU-hours."]}}